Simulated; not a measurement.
{"formula": "Sr3P6O6N8", "space_group": "P-3", "property": "point defect", "of": {"defect": "interstitial O"}, "method": {"name": "r²SCAN supercell at one k-point, searched from several starting structures in PBEsol, corrected for its size, and set against HSE06's band edges", "program": "VASP 6.6.1, with our DFT code for the band edges and the permittivity, and pydefect 0.10.1 for the correction", "known_error": "This sort of defect wasn't checked systematically, but donors' levels deeper than 0.1 eV were 0.4 eV from measured ones on average, and anion vacancies' 0.6 eV, and localised holes were up to 0.8 eV too deep; formation energies were 0.5 eV off for Schottky and Frenkel pairs, nearly all in halides, and a like calculation of neutral oxygen vacancies was 0.8 eV off."}, "notes": ["Charges from +2 to −2 were calculated, in a supercell of 69 atoms whose images lie 9.5 Å apart. There, at one mean-value k-point, away from Γ, VASP relaxed 18 defect structures with PBEsol, and then, with r²SCAN, the best at each charge that the defect held. A relaxation stops, often at its first step in the second functional, once it is predicted to gain under 4 meV more in the first or 8 meV in the second, and that gain is counted. One that runs out of steps may have up to 50 meV left. The size correction (after Kumagai and Oba) uses a static permittivity of 9.9 to 12.9 by axis.", "The remaining notes are on the crystal's structure and ground state.", "The gap in r²SCAN is typically 20 to 30% too narrow, by our tests."], "caution": "Some of these results are doubtful; see the notes after them.", "values": {"host_band_gap_eV": 6.01, "stable_charges": [2, 1, -1, -2], "transition_levels": [{"charges": "+2/+1", "above_valence_band_eV": 0.1, "below_conduction_band_eV": 5.91}, {"charges": "+1/-1", "above_valence_band_eV": null, "below_conduction_band_eV": null}, {"charges": "-1/-2", "above_valence_band_eV": 1.79, "below_conduction_band_eV": 4.22, "kind": "hole localised at the defect"}], "formation_energy_with_fermi_level_at_valence_band_top_eV": {"+2": 4.08, "+1": 4.18, "0": 6.07, "-1": 6.12, "-2": 7.91}, "formation_energy_with_fermi_level_in_mid_gap_eV": 1.9, "growth_for_these_energies": {"chemical_potentials_from_elements_at_0_K_eV": {"O": -3.75}, "in_equilibrium_with": ["elemental P", "solid SrP₂N₄ from the Materials Project", "solid Sr₃(PO₄)₂ from the Materials Project"]}, "unpaired_electrons": {"+2": 0, "+1": 1, "-1": 1, "-2": 0}, "capture_of_a_carrier": {"charge_before": -1, "captures": "electron", "zero_phonon_line_eV": 4.22, "relaxation_energy_eV": 1.23, "mean_phonon_energy_meV": 85, "huang_rhys_factor": 14.5, "classical_barrier_to_nonradiative_capture_eV": 1.81, "emission_peak_if_radiative_eV": 2.99, "emission_width_at_300_K_eV": 0.79}}, "structure": {"cell": {"a": 7.312, "c": 6.031}, "sites": [["Sr", "1a", 0, 0, 0], ["Sr", "2d", "1/3", "2/3", 0.1158], ["P", "6g", 0.176, 0.3982, 0.6104], ["O", "6g", 0.0739, 0.3641, 0.8387], ["N", "2d", "1/3", "2/3", 0.58], ["N", "6g", 0.0275, 0.3302, 0.3942]], "relaxed_in": "r²SCAN", "starting_structure": "a measured one from the Crystallography Open Database"}, "ground_state": {"method": "r²SCAN", "program": "our DFT code", "energy_above_hull_meV_per_atom": 0, "magnetic_order": "none"}, "notes_on_the_results": {"notes": ["Aligned by the mean electrostatic potential, HSE06's valence-band top lies 0.63 eV below r²SCAN's, and its conduction-band bottom 0.24 eV above r²SCAN's, whose gap is 5.14 eV with the supercell's settings. Unless it is said below, a deep level stays put while those edges move, so its depth changes by that edge's shift.", "The level (+1/−1) isn't settled, since if the localised hole comes out too deep, it comes out too near the valence band. The crossing (+1/−2) doesn't depend on that, and lies 1.24 eV above the valence-band top. At the level (−1/−2) the hole is localised on and around one N (one with 2 P and 1 Sr neighbours). Its energy is taken from the orbital that it empties, in the distorted cell with that orbital filled, since r²SCAN would spread it out, and moves with the valence-band top from r²SCAN to HSE06.", "At a charge of −2, it has 1 P at 1.52 Å and 1 Sr at 2.34 Å, and one P atom has moved 0.9 Å towards it. At a charge of +1, with one unpaired electron and 85% of the atoms' spin on one O and one N, it has 1 N at 1.32 Å. At a charge of +2, it has 1 N at 1.23 Å, and one P atom has moved 0.8 Å away from it. At a charge of −1 the defect has the localised hole. 44% of its orbital is on one N, with 38% on one O nearby. The N's 2 bonds to P, of 1.58 to 1.62 Å, lengthen by between 0.02 and 0.06 Å, and its bond to Sr, of 2.81 Å, lengthens by 0.08 Å.", "By these energies the crystal can't form from N₂ and O₂ at 1000 K and 1 bar (−1.03 eV for N and −1.10 eV for O), so the growth that needs the least of those gases is taken, whether or not it is the best. From its element at 0 K, whatever else that would form, it costs 3.75 eV less.", "At a charge of −1 the defect can capture an electron from the conduction-band bottom, which frees 4.22 eV. The atoms then move, by 2.4 amu^½ Å in mass-weighted distance, and give 1.23 eV to phonons, so the emission peaks at 2.99 eV. Of that relaxation, 0.36 eV is the correction for the cell's size, mostly for the ions' polarisation beyond it. The motion and its forces are only those within the cell. By the forces that set off that motion, the phonons' mean energy is 85 meV, and so the Huang–Rhys factor is 14. That makes the band 0.76 eV wide at half its height in the cold, and 0.79 eV at 300 K. The two states' parabolas cross 1.8 eV up, which is the classical barrier to capture without light. Any error in HSE06's gap passes into these energies. Stiff modes rule the phonons' mean energy, so the Huang–Rhys factor is a lower bound. The electron is taken from its band's edge, though by this method it first traps itself in this crystal, by 1.40 eV, which would lower the zero-phonon line by as much. In our tests in GaN, this method's emission peaks were 0.15 to 0.9 eV too low.", "That near the valence-band top, and at so high a charge, (+2/+1) may not lie in the gap at all, given the error of the correction for the cell's size.", "By this method a hole also traps itself in the perfect crystal, by 0.29 eV, so no more than the rest of its depth binds it to the defect.", "These numbers aren't settled, and are only for information. Counted from the valence-band top, the runs put the level (+1/−1) at 0.97 eV.", "With the Fermi level less than 2.06 eV below the conduction-band bottom its energy is below zero, so it would form until it had pushed the Fermi level back.", "The level (+2/+1) lies inside r²SCAN's own valence band, and would leave the gap if it moved with that edge to HSE06's. By this method, the last hole at a charge of +2 is bound hardly more deeply, if at all, than one that traps itself in the perfect crystal, which gains 0.29 eV with its self-interaction avoided. So it may belong or pass to the host, and that charge may not be stable. Each charge's spin was chosen at a k-point that splits degenerate levels, and in PBEsol unless another came close there, so a higher one may be the true one. Only its likeliest places were calculated, so a lower one may have been missed. Only the nearest neighbours are listed, so longer bonds may be left out. HSE06 often makes so wide a gap too narrow, by a few tenths of an eV or, in the widest, by over 2 eV, so levels may lie further from one edge or both than is given, and one just inside the true gap may be missed. The edges' error also passes into the formation energies of charged states, and of those with a shallow or localised carrier."]}, "run_times": {"this_property": ["Our DFT code, r²SCAN single point (23 atoms, 4×4×4 k-mesh): 12 s on 4 vCPUs (AMD EPYC).", "Our DFT code, HSE06 single point with band energies (23 atoms, 3×3×3 k-mesh, bands at 2 k-points): 49 s on 16 vCPUs (AMD EPYC).", "Our DFT code, r²SCAN single point with band energies (23 atoms, 80 k-points, bands at 4 k-points): 10 s on 4 vCPUs (AMD EPYC).", "Our DFT code, r²SCAN DFPT Γ-point phonons, permittivity and Born charges with their ground state (23 atoms, 4×4×4 k-mesh, further k-points of its own for the field's response): 53 s on 16 vCPUs (AMD EPYC).", "pydefect, finite-size charge corrections, 24 runs: 2 to 5 s each on 4 vCPUs, summing to 69 s.", "Its runs, timed or not, include those on the perfect crystal, and any on an element, but not those behind its hull of competing phases."]}}